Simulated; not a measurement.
{"formula": "C8H2ClIN2S2Se2", "space_group": "Pc", "property": "effective masses", "method": {"name": "r²SCAN+rVV10 without spin–orbit coupling or phonons, as the bare bands' conductivity masses, averaged over each edge's carriers at 300 K", "program": "The DFT code and BoltzTraP2 26.3.1"}, "notes": ["A carrier's mass is the harmonic mean over directions.", "The distance to the next band is the least at one k-point, among the states within 0.1 eV of the edge.", "Coordinates of k are in the reciprocal axes of the conventional cell."], "caution": "The crystal's structure or ground state is in some doubt; see the notes after the results.", "structure": {"cell": {"a": 6.652, "b": 3.995, "c": 22.622, "beta": 100.06}, "sites": [["C", "2a", 0, 0.0327, 0], ["C", "2a", 0.0897, 0.2899, 0.6087], ["C", "2a", 0.1787, 0.4497, 0.6591], ["C", "2a", 0.248, 0.2755, 0.265], ["C", "2a", 0.4263, 0.2636, 0.245], ["C", "2a", 0.6629, 0.328, 0.9414], ["C", "2a", 0.8168, 0.0432, 0.0235], ["C", "2a", 0.8403, 0.314, 0.9176], ["H", "2a", 0.5272, 0.452, 0.9178], ["H", "2a", 0.8494, 0.423, 0.8743], ["N", "2a", 0.0094, 0.1629, 0.9469], ["N", "2a", 0.6503, 0.1871, 0.9945], ["Se", "2a", 0.2333, 0.1695, 0.5461], ["Se", "2a", 0.8122, 0.1536, 0.5991], ["S", "2a", 0.0422, 0.4491, 0.2168], ["S", "2a", 0.4355, 0.4225, 0.1734], ["I", "2a", 0.1946, 0.0917, 0.3469], ["Cl", "2a", 0.6489, 0.1028, 0.2836]], "relaxed_in": "r²SCAN+rVV10", "starting_structure": "a measured one from the Crystallography Open Database"}, "values": {"electron_mass_mₑ": 7.0, "electron_masses_by_direction_mₑ": {"along b": 3.1, "at 11° from a": 12, "at 11° from the normal to the ab plane": 39}, "electron_density_of_states_mass_mₑ": 7.1, "effective_density_of_conduction_states_at_300_K_per_cm3": 4.7e+20, "conduction_bottom_at": "zone-boundary point k = (0, 0.5, 0)", "distance_to_the_next_conduction_band_eV": 0.0, "hole_mass_mₑ": 4.6, "hole_masses_by_direction_mₑ": {"along b": 1.9, "at 3° from a": 11, "at 3° from the normal to the ab plane": 49}, "hole_density_of_states_mass_mₑ": 4.6, "effective_density_of_valence_states_at_300_K_per_cm3": 2.5e+20, "valence_top_at": "Γ", "distance_to_the_next_valence_band_eV": 0.0}, "ground_state": {"method": "r²SCAN+rVV10", "program": "dft", "energy_above_hull_meV_per_atom": 431, "magnetic_order": "none"}, "notes_on_the_results": {"notes": ["The remaining notes are on the crystal's structure and ground state.", "Its volume ends 6% smaller than in the measured structure from which it began. The calculation leaves out thermal and zero-point expansion.", "In our tests on crystals of molecules, so narrow a gap in r²SCAN+rVV10 was typically 25 to 40% narrower than HSE06's, which may itself be too narrow."], "on_the_method": {"known_error": "We have no test on crystals of molecules or on bands as narrow as its electrons' and holes', whose masses depend strongly on the functional, and whose real carriers often hop as small polarons."}}, "run_times": {"this_property": ["r²SCAN+rVV10 single point with band energies, 6 runs (36 atoms, 18 k-points): from 16 s (bands at 32 k-points) to 3.1 min (bands at 320 k-points) on 16 vCPUs (Intel Xeon), summing to 7.0 min.", "BoltzTraP2, band interpolation and Boltzmann transport (36 atoms, 6 bands, 226 irreducible k-points): 3 s on 4 vCPUs (Intel Xeon).", "Together these used 1.9 vCPU-hours."]}}